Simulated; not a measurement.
{"formula": "Ag5AlCl8", "space_group": "I-4m2", "property": "relaxed structure and formation energy", "method": {"name": "r²SCAN+rVV10", "program": "dft"}, "notes": ["A learned potential took the relaxation's first steps, and DFT finished it. No distortion of lower symmetry was looked for, except any that an order of spins or orbitals brings, so the crystal may be unstable against one.", "The hull is built from a list of measured and predicted phases of these elements, in the same method. Most of those were relaxed by a learned potential and then loosely by DFT, which in a few left the potential's cell as it was.", "In our tests the cohesive energies of 22 transition metals missed by 0.4 eV per atom on average, and a compound carries its elements' errors in proportion.", "A label such as Ag1 counts that element's sites, in the structure's order.", "The formation energy is relative to fcc Ag, fcc Al and Cl₂ molecules.", "Our list of phases has no other structure of this formula, so none was compared.", "r²SCAN+rVV10 puts Cu's and Ag's filled d levels too high, so such a compound's gap is typically 1 to 2 eV too narrow, and can close."], "values": {"formation_energy_eV_per_atom": -0.91, "energy_above_hull_meV_per_atom": 102, "cohesive_energy_eV_per_atom": 3.06, "band_gap_eV": 2.14, "gap_is_direct": false, "least_direct_gap_eV": 2.17, "density_g_per_cm3": 3.64, "volume_Å3_per_atom": 27.68, "magnetic_order": "none", "dimensions_of_bonding": 3, "is_polar": false, "nearest_neighbours_Å": {"Al–Cl": 2.16, "Ag–Cl": 2.46}, "neighbours": {"Ag1": "4 Cl at 2.52 Å [AgCl₄, with angles of 100 and 132°]", "Ag2": "4 Cl (2 at 2.46 and 2 at 2.88 Å, the nearest two 139° apart) and 2 Ag at 2.95 Å [AgCl₄, with angles of 74, 101, 112 and 139°]", "Al": "4 Cl at 2.16 Å [AlCl₄ tetrahedron, angles 106 to 117°]", "Cl1": "3 Ag (2 at 2.46 and 1 at 2.52 Å)", "Cl2": "1 Al at 2.16 Å and 2 Ag at 2.88 Å"}, "shortest_distances_of_other_pairs_Å": {"Ag–Al": 3.61}, "lowest_mixture_of_other_formulas": [{"formula": "AgCl", "space_group": "Fm-3m", "share_of_atoms": 0.571, "formation_energy_eV_per_atom": -0.673, "structure_is_from": "the Materials Project"}, {"formula": "AgAlCl4", "space_group": "P2_1/c", "share_of_atoms": 0.429, "formation_energy_eV_per_atom": -1.464, "structure_is_from": "our own calculations"}], "energy_above_that_mixture_meV_per_atom": 102}, "structure": {"cell": {"a": 8.053, "c": 11.951}, "sites": [["Ag", "2a", 0, 0, 0], ["Ag", "8h", 0.3169, 0.8169, 0.25], ["Al", "2c", 0, 0.5, 0.25], ["Cl", "8i", 0.2851, 0, 0.0864], ["Cl", "8i", 0.2719, 0, 0.6549]], "relaxed_in": "r²SCAN+rVV10", "before_relaxation": {"source": "a calculated one from the Alexandria database", "space_group": "I-4m2", "cell": {"a": 8.261, "c": 13.251}, "sites": [["Ag", "2a", 0, 0, 0], ["Ag", "8h", 0.3157, 0.8157, 0.25], ["Al", "2c", 0, 0.5, 0.25], ["Cl", "8i", 0.2614, 0, 0.1066], ["Cl", "8i", 0.2805, 0, 0.6605]]}}, "notes_on_the_results": {"notes": ["Through its 4 Cl, Ag1 shares corners with 8 Ag (Ag–Cl–Ag 115°). Through its 4 Cl, Ag2 shares an edge with 1 Al, and corners with 6 Ag (Ag–Cl–Ag 74 to 124°). Through its 4 Cl, Al shares edges with 4 Ag.", "No moments survive from a start with parallel spins.", "The band gap is indirect, from a point near k = (0.27, 0.27, 0) to Γ. At their nearest, the two edges' k-points lie 0.29 Å⁻¹ apart. The least direct gap lies at Γ. Here k is in the reciprocal axes of the conventional cell."], "on_the_method": {"known_error": "On compounds with a large volume per atom in our tests, it missed measured formation enthalpies by 0.06 eV per atom and volumes by 1.7% on average. Its competing phases and elements may have used any of our builds. Put on one zero, their energies agreed within 0.13 meV per atom in nine of ten, but about one magnetic run in fifty ended in another state."}}, "run_times": {"relaxation_and_ground_state": ["The learned potential PET-MAD, first guess at the structure, which DFT may not use (14 atoms): 12 s on 4 vCPUs (AMD EPYC).", "r²SCAN+rVV10 single point, 2 runs (14 atoms): 16 s (3×3×3 k-mesh, spin-polarised) and 34 s (5×5×5 k-mesh) on 4 vCPUs (Intel Xeon).", "r²SCAN+rVV10 relaxation, 2 runs (14 atoms, 3×3×3 k-mesh): 20 s (9 steps) and 20 s (2 steps) on 4 vCPUs.", "r²SCAN+rVV10 single point with band energies (14 atoms, 3×3×3 k-mesh, bands at 37 k-points): 12 s on 16 vCPUs (Intel Xeon).", "r²SCAN+rVV10 single point with band energies (14 atoms, 3×3×3 k-mesh, bands at 10 k-points): 22 s on 4 vCPUs (Intel Xeon).", "Together these used 11 vCPU-minutes."]}}